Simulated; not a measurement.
{"formula": "Hf2Co2Ni5", "space_group": "C2/m", "property": "magnetic moments under pressure", "method": {"name": "r²SCAN, from cells of slightly less and more volume with the shape and atoms relaxed, at 0 K", "program": "dft", "known_error": "In our tests of r²SCAN on three strongly magnetic metals, the net moment's fall with pressure was within 12% of the measured one in two of them, but three times too small in YFe₂, and in 29 crystals whose d ln m/d ln V was 1 or more, another meta-GGA found no magnetic order in half, and typically differed by a factor of two in the rest."}, "notes": ["The values leave out spin–orbit coupling.", "The remaining notes are on the crystal's structure and ground state.", "r²SCAN puts the magnetic metals Cr, Fe and Co too low in energy beside many of their compounds, so one that has been made can seem unstable, most of all where that element is among its competing phases.", "r²SCAN can give a metal moments that are too large, or that the real one lacks, and can choose the wrong order."], "caution": "The crystal's structure or ground state is in some doubt; see the notes after the results.", "values": {"log_moment_slope_with_log_volume": 1.35, "hydrostatic_bulk_modulus_GPa": 197}, "structure": {"cell": {"a": 4.6, "b": 8.156, "c": 6.283, "beta": 106.4}, "sites": [["Hf", "4i", 0.3911, 0, 0.7295], ["Co", "4e", 0.25, 0.25, 0], ["Ni", "2a", 0, 0, 0], ["Ni", "8j", 0.1339, 0.1645, 0.3462]], "relaxed_in": "r²SCAN", "starting_structure": "a calculated one, made by putting other elements into a structure from the Materials Project or the Crystallography Open Database and relaxing it with the learned potential PET-OMat"}, "ground_state": {"method": "r²SCAN", "program": "dft", "energy_above_hull_meV_per_atom": 43, "magnetic_order": "antiferromagnetic", "kind_of_order_is_decided_in_this_method": false}, "notes_on_the_results": {"notes": ["With 2% less and more volume (steps of 0.02 in ln V), and the shape and atoms relaxed, in the same magnetic order, the pressure changes by +4.11 and −3.76 GPa, which is a bulk modulus of 197 GPa. Each 1% of volume changes a by 0.31%, b by 0.33% and c by 0.36%, and the angles too.", "The integral of the spin density's size, which is 0.57 μB per atom, changes by −2.74% when squeezed and by +2.66% when stretched, so d ln m/d ln V is 1.35.", "The remaining notes are on the crystal's structure and ground state.", "The magnetic order is undecided, since the lowest states are too close to rank with confidence."]}, "run_times": {"this_property": ["r²SCAN relaxation in a fixed cell, 7 runs (18 atoms, 384 k-points, spin-polarised): from 28 s (1 step) to 2.5 min (4 steps) on 16 vCPUs, summing to 12 min."]}}